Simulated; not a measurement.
{"material": "amorphous Al₀.₉Ga₀.₁O₁.₅ on InAlAs₂", "family": "amorphous insulators on silicon, germanium and other cubic channels", "design": {"channel": "InAlAs2", "host": "Al", "guest": "Ga", "share": 0.1, "nitrogen": 0}, "what": "one cell of amorphous Al₀.₉Ga₀.₁O₁.₅", "formula": "Al45Ga5O75", "method": "Quenched from the melt with the learned potential PET-MAD, which also gave the vibrations, and relaxed with its cell in r²SCAN (our DFT code). The gap with vibrations is from one snapshot, so its difference from the gap at rest is noisy. A gap is at Γ. It passes over one filled level for every 20 anions, and up to as many empty ones that are spread over fewer than ten atoms. Our DFT code is version 0.2.0, and VASP is version 6.6.1, in our patched build r10. PET-MAD gives forces in two ways, as the gradient of its energy and by a quicker direct prediction, which needn't agree with it. This cell was quenched with the gradient, and the glasses in the method's own check against measurements with the direct forces. The optical permittivity is from r²SCAN in VASP.", "check_against_measurements": {"summary": "This method failed its check, against internal photoemission from one group on 12 channels and photoemission from seven groups on silicon. Between channels, a change in the insulator's conduction edge over the channel's valence edge was 0.68 eV off (root mean square), where 0.5 was allowed and predicting no change gives 0.70. A change of insulator was 0.69 eV off for electrons, against 0.64, and 0.87 for holes, against 0.92. Without silica, both were about twice as far off as predicting no change. Against internal photoemission, the conduction edges of insulators other than silica lay 0.5 eV too low on silicon, on average, and 0.5 eV too high on germanium. Barriers for holes were 0.7 eV too high on average, and Al₂O₃'s and HfO₂'s on silicon 0.9 to 2.3 eV too high. Nine of the alloy channels weren't compared, SiGe among them. The channel's gap, which the barrier for electrons subtracts, is unchecked, as are the density, the permittivity and the bonds.", "properties": {}}, "caveats": ["By our own rule, a cell is partly crystallised if its cations' strongest Bragg peak is over half a perfect crystal's. Glassy ones have 0.15 to 0.4 of it, and some lie between.", "The hybrid's gaps of these glasses can miss those of real films by about 2 eV either way. Silica's is 9.9 eV against a measured 8.9 (Afanas'ev and Stesmans, 2000)."], "quench_ps": 13.8, "partly_crystallised": false, "density_g_cm3": 3.155, "optical_permittivity_zz": 2.733, "gap_ev": {"r2scan": 4.187, "hse06": 5.3, "dielectric_dependent_pbe0": 7.23, "dielectric_dependent_pbe0_with_vibrations": 6.869}, "cations": {"Al": {"anions_around": 4.422, "median_bond_angstrom": 1.795}, "Ga": {"anions_around": 4.4, "median_bond_angstrom": 1.859}}, "largest_force_left_ev_angstrom": 0.022, "structure_from_learned_potential": {"lattice_angstrom": [[11.409, 0.0, 0.0], [0.0, 11.409, 0.0], [0.0, 0.0, 11.409]], "sites_fractional": [["O", 0.5563, 0.6239, 0.0735], ["O", 0.5609, 0.3058, 0.5075], ["Ga", 0.3239, 0.5288, 0.0288], ["O", 0.8241, 0.6643, 0.1488], ["Al", 0.6734, 0.4025, 0.4584], ["O", 0.9019, 0.0666, 0.7189], ["O", 0.1301, 0.1857, 0.587], ["Al", 0.5774, 0.9818, 0.6206], ["Al", 0.7006, 0.9429, 0.9867], ["O", 0.3331, 0.8734, 0.3896], ["O", 0.9253, 0.0995, 0.4707], ["O", 0.4258, 0.7088, 0.5276], ["Al", 0.1448, 0.103, 0.2185], ["Al", 0.8533, 0.5974, 0.4451], ["O", 0.766, 0.2195, 0.8787], ["Al", 0.4064, 0.3195, 0.5113], ["O", 0.5396, 0.7449, 0.3019], ["Ga", 0.4069, 0.7606, 0.6882], ["O", 0.8475, 0.8717, 0.3396], ["Al", 0.976, 0.7975, 0.5776], ["O", 0.8399, 0.8694, 0.5717], ["O", 0.1169, 0.7734, 0.9715], ["O", 0.7541, 0.2818, 0.3765], ["Al", 0.2143, 0.8467, 0.4791], ["O", 0.7189, 0.6129, 0.9279], ["O", 0.8736, 0.4016, 0.1748], ["Al", 0.5933, 0.6035, 0.3756], ["O", 0.1815, 0.3816, 0.752], ["O", 0.5947, 0.8837, 0.4907], ["O", 0.6792, 0.9291, 0.7224], ["O", 0.6667, 0.3929, 0.973], ["Al", 0.4634, 0.6618, 0.1916], ["Al", 0.8446, 0.9139, 0.7342], ["O", 0.5843, 0.5293, 0.5181], ["O", 0.9604, 0.5742, 0.3347], ["O", 0.9657, 0.3001, 0.6482], ["Al", 0.2907, 0.9619, 0.7355], ["Al", 0.114, 0.3411, 0.6177], ["O", 0.5212, 0.089, 0.289], ["O", 0.1587, 0.0572, 0.3768], ["Al", 0.6847, 0.7111, 0.0437], ["O", 0.0658, 0.5893, 0.1194], ["Al", 0.6541, 0.7917, 0.7875], ["Ga", 0.2474, 0.2832, 0.1191], ["O", 0.394, 0.3241, 0.6899], ["O", 0.2643, 0.7935, 0.7531], ["Al", 0.0086, 0.9915, 0.3883], ["O", 0.2035, 0.566, 0.3233], ["Al", 0.5842, 0.5164, 0.9345], ["O", 0.7127, 0.8508, 0.1176], ["Al", 0.3164, 0.5965, 0.5399], ["O", 0.2325, 0.9639, 0.5886], ["Al", 0.8414, 0.6172, 0.8295], ["Al", 0.6428, 0.2331, 0.9875], ["O", 0.0085, 0.3948, 0.9822], ["O", 0.5178, 0.2293, 0.9005], ["O", 0.6896, 0.0883, 0.5192], ["O", 0.0467, 0.1707, 0.8678], ["O", 0.7991, 0.7508, 0.7654], ["O", 0.7286, 0.6854, 0.4246], ["O", 0.5334, 0.125, 0.6759], ["Al", 0.8403, 0.8132, 0.1969], ["Al", 0.0886, 0.5808, 0.4427], ["O", 0.1038, 0.4521, 0.5205], ["O", 0.1942, 0.6891, 0.5144], ["O", 0.457, 0.5536, 0.3005], ["Al", 0.4006, 0.1711, 0.3217], ["Al", 0.0905, 0.8789, 0.0867], ["O", 0.0595, 0.8691, 0.4673], ["O", 0.2101, 0.533, 0.9187], ["O", 0.9857, 0.6309, 0.8595], ["Al", 0.4694, 0.8209, 0.4199], ["Ga", 0.1073, 0.3244, 0.8843], ["O", 0.0054, 0.8401, 0.7211], ["Al", 0.335, 0.4603, 0.3163], ["Al", 0.7841, 0.132, 0.4052], ["Al", 0.8881, 0.0492, 0.152], ["O", 0.6209, 0.8222, 0.9324], ["O", 0.6525, 0.2626, 0.1512], ["O", 0.3732, 0.5626, 0.6853], ["O", 0.3352, 0.458, 0.4821], ["Ga", 0.7184, 0.3653, 0.8172], ["O", 0.131, 0.8064, 0.2154], ["O", 0.9005, 0.1632, 0.0518], ["Al", 0.1204, 0.8193, 0.8217], ["Al", 0.2269, 0.0952, 0.5084], ["O", 0.6459, 0.0735, 0.044], ["Al", 0.1797, 0.6643, 0.2046], ["Al", 0.3297, 0.4441, 0.783], ["O", 0.551, 0.6978, 0.7273], ["O", 0.7325, 0.3036, 0.6571], ["O", 0.9993, 0.0561, 0.2508], ["Al", 0.0853, 0.6114, 0.9655], ["O", 0.2351, 0.2483, 0.9639], ["O", 0.6776, 0.48, 0.3168], ["O", 0.933, 0.9025, 0.1082], ["O", 0.4265, 0.4843, 0.9144], ["O", 0.2942, 0.1563, 0.2093], ["O", 0.3565, 0.1685, 0.4792], ["O", 0.5978, 0.4749, 0.7747], ["O", 0.9656, 0.652, 0.5346], ["Al", 0.5382, 0.5559, 0.6625], ["Al", 0.4378, 0.1953, 0.7792], ["Al", 0.9674, 0.2993, 0.0938], ["O", 0.4021, 0.3224, 0.3391], ["Al", 0.6317, 0.1138, 0.1939], ["O", 0.7706, 0.0773, 0.2565], ["O", 0.306, 0.4261, 0.1541], ["O", 0.1657, 0.9639, 0.8394], ["O", 0.8344, 0.4759, 0.7653], ["O", 0.321, 0.6618, 0.1275], ["O", 0.1507, 0.0253, 0.0693], ["O", 0.4413, 0.9185, 0.683], ["Al", 0.7354, 0.3583, 0.2375], ["Al", 0.8897, 0.1215, 0.8768], ["O", 0.8108, 0.466, 0.51], ["O", 0.3165, 0.102, 0.8039], ["Al", 0.1839, 0.0962, 0.9171], ["Al", 0.9752, 0.1473, 0.6133], ["Al", 0.9277, 0.5522, 0.1851], ["Al", 0.6333, 0.2064, 0.5976], ["Al", 0.7447, 0.8392, 0.4548], ["Al", 0.8532, 0.3983, 0.6372], ["O", 0.0944, 0.2536, 0.1743], ["O", 0.8268, 0.974, 0.8997]]}, "structure_after_r2scan": {"lattice_angstrom": [[11.319, -0.067, 0.31], [-0.067, 11.441, -0.095], [0.31, -0.095, 11.237]], "sites_fractional": [["O", 0.561, 0.6164, 0.0814], ["O", 0.5569, 0.3049, 0.515], ["Ga", 0.3316, 0.531, 0.0303], ["O", 0.8282, 0.6649, 0.1508], ["Al", 0.6735, 0.4032, 0.4684], ["O", 0.9001, 0.0648, 0.7174], ["O", 0.1278, 0.1867, 0.5757], ["Al", 0.5789, 0.9873, 0.6273], ["Al", 0.6976, 0.9391, 0.9912], ["O", 0.3351, 0.8622, 0.381], ["O", 0.924, 0.0978, 0.467], ["O", 0.4261, 0.7107, 0.5266], ["Al", 0.1477, 0.1077, 0.2163], ["Al", 0.8477, 0.6075, 0.4448], ["O", 0.7656, 0.2176, 0.8698], ["Al", 0.4017, 0.3189, 0.5197], ["O", 0.5471, 0.7421, 0.301], ["Ga", 0.4075, 0.7612, 0.6894], ["O", 0.8579, 0.8758, 0.3386], ["Al", 0.9719, 0.802, 0.577], ["O", 0.8376, 0.8743, 0.5709], ["O", 0.1323, 0.7673, 0.9743], ["O", 0.7546, 0.2826, 0.376], ["Al", 0.2145, 0.8382, 0.4775], ["O", 0.7357, 0.6108, 0.9335], ["O", 0.8733, 0.4031, 0.1758], ["Al", 0.588, 0.603, 0.3829], ["O", 0.1769, 0.3878, 0.7424], ["O", 0.5945, 0.8895, 0.4906], ["O", 0.6741, 0.9285, 0.7297], ["O", 0.6732, 0.3904, 0.9673], ["Al", 0.4613, 0.6601, 0.2005], ["Al", 0.8425, 0.9164, 0.7365], ["O", 0.5757, 0.528, 0.5239], ["O", 0.9599, 0.5824, 0.3329], ["O", 0.9649, 0.2922, 0.6633], ["Al", 0.2826, 0.9562, 0.7325], ["Al", 0.112, 0.3397, 0.6121], ["O", 0.5165, 0.0885, 0.2901], ["O", 0.1604, 0.0517, 0.3686], ["Al", 0.6905, 0.7081, 0.0507], ["O", 0.0691, 0.5836, 0.1144], ["Al", 0.6523, 0.7897, 0.7912], ["Ga", 0.2519, 0.2856, 0.1076], ["O", 0.3935, 0.3252, 0.7028], ["O", 0.2554, 0.7876, 0.7425], ["Al", 0.0049, 0.9822, 0.3805], ["O", 0.1916, 0.5543, 0.3235], ["Al", 0.5954, 0.5153, 0.9357], ["O", 0.7202, 0.8508, 0.1213], ["Al", 0.3195, 0.5934, 0.5418], ["O", 0.2312, 0.9609, 0.5836], ["Al", 0.855, 0.6226, 0.8223], ["Al", 0.6393, 0.234, 0.9844], ["O", 0.0069, 0.3952, 0.9746], ["O", 0.5034, 0.2266, 0.9197], ["O", 0.6883, 0.0903, 0.523], ["O", 0.048, 0.1629, 0.8656], ["O", 0.799, 0.7505, 0.7628], ["O", 0.7236, 0.6917, 0.4266], ["O", 0.536, 0.1294, 0.6893], ["Al", 0.8492, 0.8143, 0.1935], ["Al", 0.0791, 0.5779, 0.4484], ["O", 0.0457, 0.4485, 0.5319], ["O", 0.1926, 0.6793, 0.5153], ["O", 0.4405, 0.5619, 0.32], ["Al", 0.4007, 0.1795, 0.3189], ["Al", 0.1025, 0.8772, 0.0864], ["O", 0.0616, 0.8656, 0.4629], ["O", 0.2217, 0.5275, 0.9145], ["O", 0.0042, 0.6506, 0.8487], ["Al", 0.4728, 0.8238, 0.4189], ["Ga", 0.1037, 0.3163, 0.8731], ["O", 0.0008, 0.8467, 0.7193], ["Al", 0.3256, 0.4561, 0.3191], ["Al", 0.7855, 0.1339, 0.4039], ["Al", 0.8932, 0.049, 0.1476], ["O", 0.6208, 0.8142, 0.942], ["O", 0.6517, 0.2625, 0.1511], ["O", 0.3741, 0.5609, 0.6871], ["O", 0.3007, 0.4447, 0.4975], ["Ga", 0.74, 0.3689, 0.8073], ["O", 0.1246, 0.8018, 0.218], ["O", 0.8986, 0.1648, 0.0495], ["Al", 0.1079, 0.8072, 0.8209], ["Al", 0.2251, 0.0892, 0.5014], ["O", 0.6425, 0.072, 0.0424], ["Al", 0.1736, 0.6596, 0.2079], ["Al", 0.3225, 0.4484, 0.7903], ["O", 0.5472, 0.6986, 0.7323], ["O", 0.7429, 0.3145, 0.6409], ["O", 0.9998, 0.0598, 0.2477], ["Al", 0.0947, 0.61, 0.9595], ["O", 0.2354, 0.2525, 0.9509], ["O", 0.6693, 0.4786, 0.3197], ["O", 0.9435, 0.9034, 0.1012], ["O", 0.4371, 0.4897, 0.9121], ["O", 0.2965, 0.1686, 0.2066], ["O", 0.3534, 0.1703, 0.4784], ["O", 0.6179, 0.4815, 0.7737], ["O", 0.9575, 0.6569, 0.538], ["Al", 0.5388, 0.5536, 0.674], ["Al", 0.4312, 0.1976, 0.7927], ["Al", 0.968, 0.3007, 0.0914], ["O", 0.4074, 0.3299, 0.3445], ["Al", 0.6327, 0.1141, 0.1939], ["O", 0.7694, 0.0755, 0.2545], ["O", 0.3114, 0.4257, 0.1539], ["O", 0.1573, 0.9543, 0.8429], ["O", 0.8575, 0.4823, 0.7547], ["O", 0.3219, 0.6611, 0.1336], ["O", 0.1618, 0.0253, 0.0692], ["O", 0.438, 0.9196, 0.6844], ["Al", 0.7314, 0.3585, 0.2391], ["Al", 0.8882, 0.1202, 0.875], ["O", 0.807, 0.4759, 0.5052], ["O", 0.3108, 0.0964, 0.8021], ["Al", 0.1823, 0.0907, 0.9142], ["Al", 0.971, 0.1471, 0.6091], ["Al", 0.9272, 0.5517, 0.1847], ["Al", 0.6352, 0.2125, 0.6038], ["Al", 0.7449, 0.8449, 0.4552], ["Al", 0.8867, 0.4125, 0.6147], ["O", 0.0949, 0.2561, 0.1671], ["O", 0.827, 0.9716, 0.9016]]}, "run_times": ["r²SCAN and HSE06 on the channel's crystal in our DFT code (8 atoms): 322 s on 16 vCPUs (Intel Xeon).", "melt and quench of the insulator on the channel with PET-MAD, 10 runs (270 atoms): 1,144 to 2,047 s each on 16 vCPUs (AMD EPYC).", "r²SCAN relaxation of the stack in our DFT code, 10 runs (270 atoms): 190 to 489 s each on 16 vCPUs (AMD EPYC, Intel Xeon).", "melt, quench and vibrations of the glass with PET-MAD, on its energy's gradient, 6 runs (125 atoms): 6,760 to 6,919 s each on 4 vCPUs (AMD EPYC).", "r²SCAN relaxation of the glass in our DFT code, 6 runs (125 atoms): 109 to 301 s each on 16 vCPUs (AMD EPYC).", "levels of the glass in our DFT code, once with HSE06 and twice with dielectric-dependent PBE0, 6 runs (125 atoms): 171 to 451 s each on 16 vCPUs (AMD EPYC, Intel Xeon)."]}